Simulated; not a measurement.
{"material": "Cd(0001) on HfC(001) (rock salt structure)", "family": "metal films on conducting carbides and nitrides", "design": {"metal": "Cd(0001)", "substrate": "HfC(001)"}, "interface": "Cd(0001) on HfC(001) (rock salt structure)", "metal_structure": "hcp", "model": "A clean film on a clean face, at 0 K. It is strained to a common cell with at least six of its atoms to a layer, and never to a smaller one or a multiple of that, even where the two lattices match, so it usually meets the face at many different sites. The work of adhesion is the work to part them, or twice the metal's surface energy if that is less. The contact angle follows from it by the Young–Dupré equation.", "method": "r²SCAN+rVV10 with PAW at 450 eV, in the DFT code. The learned potential PET-MAD searched for the face's reconstruction and the film's placing, and DFT relaxed the lowest that it found, with the ceramic's lower half held and the film's outer layers rigid. There is no dipole correction. Each material's crystal and surface energy, and an insulator's band edges, were calculated once beforehand, and aren't among this design's timed runs.", "check_against_measurements": {"summary": "The work of adhesion was compared with published wetting, mostly read at second hand (Samsonov 1980, Xiao 1996, Nicholas 1998, Frage 2002, and others). Nearly all is of liquid drops, whose works were divided by 0.78, the median ratio of the liquids' measured tensions to the calculated surface energies. Only six pairs on these crystals were scored, too few for a verdict. Changes between Ag, Cu, Co and Ni on TiN were 0.89 J/m² off, against 1.68 for predicting none. The one change of substrate was 2.7 J/m² off, against a single doubtful angle for Co on ZrN, so the least change is supported only for a change of metal. On TiN and TiC, Ag, Cu, Co and Sn came out 0.5 to 1.2 J/m² too high. Pairs that reacted in the laboratory or were disputed were left out, though some are allowed here, such as Co on TiC. The angle was not scored, and the height is unchecked. Those six are all on the rock salt structure. Two that were found later, Cu on Mo₂C and Ag on Ti₂SnC, were missed by 0.1 and 0.2 J/m². The second was calculated to wet fully, so its value is just twice silver's surface energy. The other structures are unchecked, as are films of Sb, Bi and compounds.", "properties": {"work of adhesion": {"bar": "missed, with an error in a change of 1.30 J/m² where at most 0.45 was allowed, on 4 independent changes where 8 were needed", "least_change_taken_as_resolved": "1.5 J/m²"}}}, "known_limit": "The work to part is the strained film's, while the metal's surface energy is the unstrained one. The contact angle, the cap on the work of adhesion and any interface energy therefore mix the two, and may be biased where the strain changes the film's area by over 5%, as it does in this cell. The size of that bias wasn't calculated.", "caution": "Some of these results are doubtful; see the notes after them.", "work_of_adhesion_J_per_m2": 0.92, "work_to_part_J_per_m2": 1.55, "work_to_part_before_sides_relax_J_per_m2": 2.17, "work_to_part_by_PET_MAD_J_per_m2": 1.23, "contact_angle_degrees": 0, "metal_surface_energy_J_per_m2": 0.46, "ceramic_surface_energy_mean_of_both_faces_J_per_m2": 2.18, "first_layer_above_highest_ceramic_atom_angstrom": 2.92, "first_layer_to_nearest_ceramic_atom": {"Cd–C": {"least_angstrom": 2.29, "mean_angstrom": 3.12}, "Cd–Hf": {"least_angstrom": 3.3, "mean_angstrom": 3.62}}, "area_angstrom2": 107.2, "film_principal_strains": [-0.0136, -0.0509], "angle_as_laid_between_film_shortest_in_plane_bond_and_face_shortest_repeat_degrees": 4.4, "k_mesh": [3, 3, 1], "structure_relaxed_by_PET_MAD": {"cell_angstrom": [[3.274, 9.822, 0.0], [-9.822, 3.274, 0.0], [0.0, 0.0, 29.65]], "elements": ["C", "C", "C", "C", "C", "C", "C", "C", "C", "C", "Hf", "Hf", "Hf", "Hf", "Hf", "Hf", "Hf", "Hf", "Hf", "Hf", "C", "C", "C", "C", "C", "C", "C", "C", "C", "C", "Hf", "Hf", "Hf", "Hf", "Hf", "Hf", "Hf", "Hf", "Hf", "Hf", "C", "C", "C", "C", "C", "C", "C", "C", "C", "C", "Hf", "Hf", "Hf", "Hf", "Hf", "Hf", "Hf", "Hf", "Hf", "Hf", "C", "C", "C", "C", "C", "C", "C", "C", "C", "C", "Hf", "Hf", "Hf", "Hf", "Hf", "Hf", "Hf", "Hf", "Hf", "Hf", "Cd", "Cd", "Cd", "Cd", "Cd", "Cd", "Cd", "Cd", "Cd", "Cd", "Cd", "Cd", "Cd", "Cd", "Cd", "Cd", "Cd", "Cd", "Cd", "Cd", "Cd", "Cd", "Cd", "Cd", "Cd", "Cd", "Cd", "Cd", "Cd", "Cd", "Cd", "Cd", "Cd", "Cd", "Cd", "Cd", "Cd", "Cd", "Cd", "Cd", "Cd", "Cd", "Cd", "Cd", "Cd", "Cd", "Cd", "Cd", "Cd", "Cd", "Cd", "Cd", "Cd", "Cd", "Cd", "Cd", "Cd", "Cd", "Cd", "Cd"], "positions_angstrom": [[-4.911, 4.911, 5.5], [-4.911, 8.185, 5.5], [-4.911, 11.459, 5.5], [-1.637, 4.911, 5.5], [-1.637, 8.185, 5.5], [-1.637, 11.459, 5.5], [-8.185, 4.911, 5.5], [1.637, 4.911, 5.5], [1.637, 8.185, 5.5], [-1.637, 1.636, 5.5], [-6.548, 3.274, 5.581], [-6.548, 6.548, 5.581], [-6.548, 9.822, 5.581], [-3.274, 3.274, 5.581], [-3.274, 6.548, 5.581], [-3.274, 9.822, 5.581], [-0.0, 0.0, 5.581], [0.0, 3.274, 5.581], [0.0, 6.548, 5.581], [-0.0, 9.822, 5.581], [-6.548, 3.274, 7.819], [-6.548, 6.548, 7.819], [-6.548, 9.822, 7.819], [-3.274, 3.274, 7.819], [-3.274, 6.548, 7.819], [-3.274, 9.822, 7.819], [0.0, 0.0, 7.819], [0.0, 3.274, 7.819], [0.0, 6.548, 7.819], [0.0, 9.822, 7.819], [-4.911, 4.911, 7.819], [-4.911, 8.185, 7.819], [-4.911, 11.459, 7.819], [-1.637, 4.911, 7.819], [-1.637, 8.185, 7.819], [-4.911, 1.637, 7.819], [-8.185, 4.911, 7.819], [1.637, 4.911, 7.819], [1.637, 8.185, 7.819], [-1.637, 1.637, 7.819], [-4.91, 4.909, 10.164], [-4.912, 8.182, 10.165], [-4.911, 11.458, 10.161], [-1.636, 4.91, 10.166], [-1.636, 8.183, 10.161], [-4.912, 1.635, 10.164], [-8.185, 4.909, 10.164], [1.639, 4.91, 10.167], [1.638, 8.183, 10.162], [-1.636, 1.636, 10.165], [-6.546, 3.276, 10.104], [-6.547, 6.548, 10.106], [-6.545, 9.824, 10.106], [-3.272, 3.276, 10.106], [-3.272, 6.55, 10.105], [-3.274, 9.822, 10.104], [0.0, 0.001, 10.102], [0.002, 3.276, 10.108], [0.004, 6.549, 10.105], [0.001, 9.825, 10.104], [-6.55, 3.273, 12.437], [-6.546, 6.549, 12.44], [-6.548, 9.821, 12.441], [-3.276, 3.273, 12.438], [-3.272, 6.549, 12.44], [-3.274, 9.823, 12.439], [-0.001, -0.0, 12.438], [0.001, 3.274, 12.438], [0.001, 6.548, 12.439], [-0.0, 9.822, 12.434], [-4.905, 4.913, 12.362], [-4.906, 8.189, 12.364], [-4.907, 11.458, 12.359], [-1.631, 4.915, 12.365], [-1.634, 8.188, 12.358], [-4.912, 1.636, 12.362], [-8.182, 4.91, 12.362], [-8.178, 8.189, 12.367], [1.642, 8.186, 12.36], [-1.636, 1.635, 12.362], [-3.287, 9.804, 14.782], [-4.945, 11.485, 16.77], [-8.224, 11.483, 16.743], [-9.788, 9.876, 14.765], [-3.292, 13.101, 14.763], [-6.566, 13.057, 14.769], [-9.859, 13.086, 14.76], [-1.721, 11.502, 16.64], [0.049, 16.39, 14.772], [-3.257, 16.321, 14.758], [-6.553, 16.341, 14.739], [-0.005, 13.102, 14.75], [-3.243, 19.691, 14.783], [-4.859, 17.964, 16.582], [-8.085, 17.976, 16.592], [-3.357, 9.747, 18.684], [-3.384, 13.216, 18.64], [-6.863, 13.232, 18.688], [-10.09, 13.339, 18.736], [-1.596, 14.737, 16.634], [-4.985, 14.713, 16.627], [-8.264, 14.735, 16.612], [-9.84, 16.445, 18.639], [-1.622, 17.924, 16.669], [-3.284, 16.272, 18.616], [-6.565, 16.336, 18.65], [-9.585, 19.477, 18.635], [-6.449, 9.706, 18.666], [-9.576, 9.676, 18.671], [-8.119, 21.281, 16.769], [-4.825, 9.834, 21.365], [-6.135, 12.453, 21.365], [-8.972, 12.671, 21.365], [-11.81, 12.889, 21.365], [-4.607, 14.854, 21.365], [-7.444, 15.072, 21.365], [-10.282, 15.29, 21.365], [-3.297, 12.234, 21.365], [-3.079, 17.255, 21.365], [-5.916, 17.473, 21.365], [-8.754, 17.691, 21.365], [-1.769, 14.635, 21.365], [-4.389, 19.874, 21.365], [-7.226, 20.092, 21.365], [-10.064, 20.31, 21.365], [-3.37, 10.561, 24.15], [-4.68, 13.18, 24.15], [-7.517, 13.399, 24.15], [-10.355, 13.617, 24.15], [-3.152, 15.581, 24.15], [-5.989, 15.8, 24.15], [-8.827, 16.018, 24.15], [-11.664, 16.236, 24.15], [-1.624, 17.982, 24.15], [-4.461, 18.2, 24.15], [-7.299, 18.419, 24.15], [-10.136, 18.637, 24.15], [-6.208, 10.779, 24.15], [-9.045, 10.998, 24.15], [-8.608, 21.038, 24.15]]}, "structure_relaxed_by_DFT": {"cell_angstrom": [[3.274, 9.822, 0.0], [-9.822, 3.274, 0.0], [0.0, 0.0, 29.65]], "elements": ["C", "C", "C", "C", "C", "C", "C", "C", "C", "C", "Hf", "Hf", "Hf", "Hf", "Hf", "Hf", "Hf", "Hf", "Hf", "Hf", "C", "C", "C", "C", "C", "C", "C", "C", "C", "C", "Hf", "Hf", "Hf", "Hf", "Hf", "Hf", "Hf", "Hf", "Hf", "Hf", "C", "C", "C", "C", "C", "C", "C", "C", "C", "C", "Hf", "Hf", "Hf", "Hf", "Hf", "Hf", "Hf", "Hf", "Hf", "Hf", "C", "C", "C", "C", "C", "C", "C", "C", "C", "C", "Hf", "Hf", "Hf", "Hf", "Hf", "Hf", "Hf", "Hf", "Hf", "Hf", "Cd", "Cd", "Cd", "Cd", "Cd", "Cd", "Cd", "Cd", "Cd", "Cd", "Cd", "Cd", "Cd", "Cd", "Cd", "Cd", "Cd", "Cd", "Cd", "Cd", "Cd", "Cd", "Cd", "Cd", "Cd", "Cd", "Cd", "Cd", "Cd", "Cd", "Cd", "Cd", "Cd", "Cd", "Cd", "Cd", "Cd", "Cd", "Cd", "Cd", "Cd", "Cd", "Cd", "Cd", "Cd", "Cd", "Cd", "Cd", "Cd", "Cd", "Cd", "Cd", "Cd", "Cd", "Cd", "Cd", "Cd", "Cd", "Cd", "Cd"], "positions_angstrom": [[-4.911, 4.911, 5.5], [-4.911, 8.185, 5.5], [-4.911, 11.459, 5.5], [-1.637, 4.911, 5.5], [-1.637, 8.185, 5.5], [-1.637, 11.459, 5.5], [-8.185, 4.911, 5.5], [1.637, 4.911, 5.5], [1.637, 8.185, 5.5], [-1.637, 1.636, 5.5], [-6.548, 3.274, 5.581], [-6.548, 6.548, 5.581], [-6.548, 9.822, 5.581], [-3.274, 3.274, 5.581], [-3.274, 6.548, 5.581], [-3.274, 9.822, 5.581], [0.0, 0.0, 5.581], [0.0, 3.274, 5.581], [0.0, 6.548, 5.581], [0.0, 9.822, 5.581], [-6.548, 3.274, 7.819], [-6.548, 6.548, 7.819], [-6.548, 9.822, 7.819], [-3.274, 3.274, 7.819], [-3.274, 6.548, 7.819], [-3.274, 9.822, 7.819], [0.0, 0.0, 7.819], [0.0, 3.274, 7.819], [0.0, 6.548, 7.819], [0.0, 9.822, 7.819], [-4.911, 4.911, 7.819], [-4.911, 8.185, 7.819], [-4.911, 11.459, 7.819], [-1.637, 4.911, 7.819], [-1.637, 8.185, 7.819], [-4.911, 1.637, 7.819], [-8.185, 4.911, 7.819], [1.637, 4.911, 7.819], [1.637, 8.185, 7.819], [-1.637, 1.637, 7.819], [-4.911, 4.91, 10.158], [-4.911, 8.184, 10.155], [-4.912, 11.458, 10.155], [-1.637, 4.91, 10.158], [-1.637, 8.184, 10.155], [-4.912, 1.636, 10.156], [-8.186, 4.91, 10.158], [1.638, 4.91, 10.157], [1.637, 8.184, 10.155], [-1.638, 1.636, 10.158], [-6.548, 3.274, 10.101], [-6.548, 6.548, 10.102], [-6.548, 9.822, 10.101], [-3.274, 3.274, 10.102], [-3.274, 6.549, 10.101], [-3.275, 9.822, 10.1], [-0.001, 0.0, 10.1], [0.0, 3.275, 10.102], [0.001, 6.548, 10.101], [-0.0, 9.823, 10.1], [-6.551, 3.272, 12.438], [-6.547, 6.549, 12.439], [-6.549, 9.82, 12.441], [-3.277, 3.273, 12.438], [-3.274, 6.549, 12.439], [-3.276, 9.822, 12.441], [-0.003, -0.001, 12.439], [-0.001, 3.274, 12.438], [0.0, 6.548, 12.439], [-0.002, 9.821, 12.438], [-4.909, 4.912, 12.359], [-4.908, 8.187, 12.358], [-4.912, 11.457, 12.357], [-1.634, 4.914, 12.36], [-1.636, 8.186, 12.356], [-4.914, 1.634, 12.359], [-8.186, 4.91, 12.359], [-8.181, 8.188, 12.36], [1.638, 8.184, 12.357], [-1.639, 1.634, 12.359], [-3.292, 9.809, 14.768], [-4.957, 11.494, 16.724], [-8.22, 11.467, 16.743], [-9.794, 9.858, 14.753], [-3.3, 13.089, 14.744], [-6.577, 13.057, 14.751], [-9.852, 13.074, 14.753], [-1.689, 11.492, 16.626], [0.033, 16.393, 14.751], [-3.252, 16.354, 14.741], [-6.547, 16.357, 14.729], [-0.012, 13.101, 14.732], [-3.252, 19.667, 14.766], [-4.866, 17.967, 16.595], [-8.127, 17.987, 16.583], [-3.327, 9.863, 18.651], [-3.32, 13.199, 18.587], [-6.766, 13.234, 18.625], [-10.008, 13.242, 18.657], [-1.619, 14.727, 16.595], [-4.958, 14.718, 16.592], [-8.242, 14.746, 16.583], [-9.809, 16.41, 18.592], [-1.604, 17.95, 16.69], [-3.287, 16.272, 18.581], [-6.557, 16.336, 18.596], [-9.696, 19.492, 18.593], [-6.463, 9.727, 18.645], [-9.643, 9.659, 18.633], [-8.158, 21.264, 16.739], [-4.825, 9.836, 21.328], [-6.134, 12.456, 21.328], [-8.972, 12.674, 21.328], [-11.809, 12.892, 21.328], [-4.606, 14.857, 21.328], [-7.444, 15.075, 21.328], [-10.282, 15.293, 21.328], [-3.297, 12.237, 21.328], [-3.079, 17.258, 21.328], [-5.916, 17.476, 21.328], [-8.754, 17.694, 21.328], [-1.769, 14.638, 21.328], [-4.388, 19.877, 21.328], [-7.226, 20.095, 21.328], [-10.063, 20.313, 21.328], [-3.37, 10.564, 24.113], [-4.679, 13.183, 24.113], [-7.517, 13.402, 24.113], [-10.354, 13.62, 24.113], [-3.151, 15.584, 24.113], [-5.989, 15.802, 24.113], [-8.826, 16.021, 24.113], [-11.664, 16.239, 24.113], [-1.624, 17.985, 24.113], [-4.461, 18.203, 24.113], [-7.298, 18.422, 24.113], [-10.136, 18.64, 24.113], [-6.207, 10.782, 24.113], [-9.045, 11.0, 24.113], [-8.608, 21.041, 24.113]]}, "work_of_adhesion_is_capped": "The calculated work to part is larger than the metal's own work of cohesion, so the work of adhesion is the latter. The work to part is the interface's, and a margin of under about 0.1 J/m² doesn't settle which would break first.", "notes_on_the_results": {"warnings": ["The first layer's atoms have moved sideways against one another by 1.1 Å in rms, so that layer has turned or rearranged under the rest of the film, and the results are for that structure. In PET-MAD this placing takes 1.23 J/m² to part, against a median of 1.07 for all 16.", "Relaxed from where they part, the two sides would give 1.83 J/m². The work to part is less, since a side lies lower when it's relaxed as it was first made.", "In every placing that PET-MAD tried, some atom left its layer, so this interface is not abrupt."]}, "run_times": ["search of a film's placings with PET-MAD (140 atoms): 209 s on 16 vCPUs (Intel Xeon).", "r²SCAN+rVV10 relaxation of a slab, 6 runs (60 to 140 atoms): 73 to 2,208 s each on 16 vCPUs (AMD EPYC, Intel Xeon)."]}